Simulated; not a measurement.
{"formula": "Li2AtBr", "space_group": "P3m1", "property": "band gap", "method": {"name": "HSE06, without phonons or spin–orbit coupling, but for the values that name the coupling", "program": "dft", "known_error": "We have no test against measurement on compounds of At, and in our tests on ten ionic halides to which it gave 4 to 6 eV, HSE06 was 1.1 to 2.6 eV narrower than the measured band gap."}, "notes": ["The change that spin–orbit coupling makes to the gap is from HSE06 made self-consistent with it.", "The remaining notes are on the crystal's structure and ground state.", "Nearly all the compounds of At from which the hull is built are copies of like elements' compounds, so a missing competing phase is likelier than usual.", "Spin–orbit coupling, left out unless a result names it, is strong in At. In our r²SCAN tests it raised four astatides' formation energies by 0.2 eV per At atom, lowered KAtF₄'s by as much, and narrowed the astatides' gaps by up to 0.9 eV."], "structure": {"cell": {"a": 4.402, "c": 7.09}, "sites": [["Li", "1a", 0, 0, 0], ["Li", "1b", "1/3", "2/3", 0.4326], ["At", "1a", 0, 0, 0.5919], ["Br", "1b", "1/3", "2/3", 0.0816]], "relaxed_in": "r²SCAN+rVV10", "starting_structure": "a guess, made by putting other elements into another crystal's structure, with its cell estimated from like compounds, by learned potentials and a fit to DFT's volumes"}, "values": {"band_gap_eV": 4.1, "gap_type": "direct", "valence_top_at": "Γ", "conduction_bottom_at": "Γ", "least_direct_gap_eV": 4.1, "band_gap_with_spin_orbit_eV": 3.11, "least_direct_gap_with_spin_orbit_eV": 3.11}, "ground_state": {"method": "r²SCAN+rVV10", "program": "dft", "energy_above_hull_meV_per_atom": 34, "band_gap_eV": 3.67, "band_gap_with_spin_orbit_eV": 2.77, "magnetic_order": "none"}, "run_times": {"this_property": ["HSE06 single point with band energies (4 atoms, 75 k-points, bands at 1 k-point): 24 s on 16 vCPUs (AMD EPYC).", "HSE06 single point (4 atoms, 36 k-points): 8 s on 16 vCPUs (Intel Xeon).", "HSE06+SOC single point (4 atoms, 36 k-points): 29 s on 16 vCPUs (Intel Xeon).", "Together these used 16 vCPU-minutes."]}}